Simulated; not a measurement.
{"formula": "C10H12Br4CoN2", "space_group": "P-1", "property": "Bader charges", "method": {"name": "r²SCAN+rVV10, with Bader's analysis of the density", "program": "our DFT code", "known_error": "In our tests on over 100 crystals, our DFT code's and VASP's mean charges of an element differed by 0.01 e in the median, and by about 0.3 e at most, in perchlorates, where our DFT code's match a calculation with all the electrons."}, "notes": ["Sites are numbered by element in the order of the structure's list, and are given only where an element's atoms differ by 0.05 e or more.", "A Bader charge is not an oxidation state: in a salt it's usually smaller, and in an alloy it also counts how the atoms share the space.", "Our own script averages the atoms' charges, and gives any maximum of the density on a bond between two like atoms of a non-metal or metalloid to those atoms.", "The remaining notes are on the crystal's structure and ground state.", "Without a U, the gap in r²SCAN+rVV10 of a compound with moments on an open d shell can be several times too narrow.", "r²SCAN+rVV10 can choose the wrong magnetic order, or give one to a crystal that really has none."], "caution": "The crystal's structure or ground state is in some doubt; see the notes after the results.", "structure": {"cell": {"a": 7.783, "b": 8.128, "c": 12.49, "alpha": 88.67, "beta": 82.72, "gamma": 80.12}, "sites": [["N", "2i", 0.1991, 0.3364, 0.4192], ["N", "2i", 0.2417, 0.7408, 0.9239], ["H", "2i", 0.0252, 0.5862, 0.6538], ["H", "2i", 0.0647, 0.8988, 0.3725], ["H", "2i", 0.0933, 0.5547, 0.9201], ["H", "2i", 0.118, 0.953, 0.1868], ["H", "2i", 0.1535, 0.2501, 0.1526], ["H", "2i", 0.1593, 0.1391, 0.8501], ["H", "2i", 0.2083, 0.7398, 0.5187], ["H", "2i", 0.2584, 0.0991, 0.6357], ["H", "2i", 0.2709, 0.3998, 0.3628], ["H", "2i", 0.3383, 0.6587, 0.9553], ["H", "2i", 0.3909, 0.9277, 0.9237], ["H", "2i", 0.4199, 0.2587, 0.4946], ["Co", "2i", 0.4438, 0.678, 0.2207], ["C", "2i", 0.0142, 0.0408, 0.1564], ["C", "2i", 0.0121, 0.1677, 0.5685], ["C", "2i", 0.0356, 0.2058, 0.1372], ["C", "2i", 0.0275, 0.3405, 0.4117], ["C", "2i", 0.0698, 0.7443, 0.5134], ["C", "2i", 0.0965, 0.6853, 0.9035], ["C", "2i", 0.1392, 0.0115, 0.864], ["C", "2i", 0.1895, 0.1657, 0.5735], ["C", "2i", 0.2679, 0.8981, 0.9049], ["C", "2i", 0.282, 0.2524, 0.4967], ["Br", "2i", 0.1635, 0.6027, 0.2001], ["Br", "2i", 0.3905, 0.3132, 0.9539], ["Br", "2i", 0.4063, 0.9477, 0.3022], ["Br", "2i", 0.4123, 0.5374, 0.6709]], "relaxed_in": "r²SCAN+rVV10", "starting_structure": "a measured one from the Crystallography Open Database"}, "values": {"mean_charges_e": {"N": -1.35, "H": 0.19, "Co": 1.01, "C": 0.2, "Br": -0.65}, "charges_of_unlike_sites_e": {"H1": 0.16, "H2": 0.12, "H3": 0.15, "H4": 0.12, "H5": 0.12, "H6": 0.12, "H7": 0.11, "H8": 0.12, "H9": 0.5, "H10": 0.5, "H11": 0.15, "H12": 0.15, "C1": -0.03, "C2": -0.02, "C3": 0.02, "C4": 0.46, "C5": 0.02, "C6": 0.48, "C7": 0.02, "C8": 0.04, "C9": 0.48, "C10": 0.49}, "mean_basin_volumes_Å3": {"N": 13.4, "H": 5.5, "Co": 13.8, "C": 11.1, "Br": 40.1}}, "ground_state": {"method": "r²SCAN+rVV10", "program": "our DFT code", "energy_above_hull_meV_per_atom": 166, "magnetic_order": "ferromagnetic", "kind_of_order_is_decided_in_this_method": false}, "notes_on_the_results": {"notes": ["The remaining notes are on the crystal's structure and ground state.", "The magnetic order is undecided, since the lowest states are too close to rank with confidence."]}, "run_times": {"this_property": ["Our DFT code, r²SCAN+rVV10 single point with Bader charges (58 atoms, 60 k-points, spin-polarised): 2.5 min on 16 vCPUs (Intel Xeon)."]}}